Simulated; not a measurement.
{"material": "amorphous SiO₂/largely crystalline HfO₂ with an oxide layer of 50% La and 50% Zr, at 3.6×10¹⁴ cations/cm²", "family": "thinner and thicker dipole layers between amorphous silica and largely crystalline hafnia", "design": {"dopant": "La", "codopant": "Zr", "share": 50, "cations": 4}, "added_cations_1e14_per_cm2": {"La": 1.81, "Zr": 1.81}, "method": "Learned potentials made this structure. NEP89 quenched the two films, and PET-MAD relaxed them, and then, with every mass set to 25 u, melted the middle of the stack at 5000 K, held it at 3200 K for 4.5 ps, cooled it to 1400 K in 9 ps and then to 100 K, and relaxed it. r²SCAN at 500 eV (PAW, Γ point, dipole correction) then relaxed it for up to 12 steps, towards 0.12 eV/Å. Atoms tagged 0 stayed where the potentials put them, and those tagged 2 moved as one body. The undoped stacks' and crystalline oxides' values were calculated beforehand in the DFT code, with the same PAW files. A threshold shift is the vacuum step of a blank, which is the same stack with a layer of HfO₂, less this stack's. The blank's layer has as many cations as this one. What HSE06 adds to the blank is taken from a blank with eight. No cell was tested for whether bonds still join the silica to the hafnia.", "check_against_measurements": "At this dose the method failed its check. With La, Al and Y, mean shifts from the blank were 0.165 V off, where predicting no shift gives 0.166, though the three came out in the measured order. From the stack with no layer, which wasn't the check's zero, they were 0.05 V off. The measured values were interpolated or scaled from other doses, and the other elements and quantities are unchecked at this one. Measured with La alone, in other stacks: −55 mV for each 10¹⁴/cm² (Suarez-Segovia et al., IEEE Electron Device Letters), and −0.35 V from a cap of unknown dose (Sato et al., VLSI Symposium 2008). No measured shift was compared for Zr.", "limits": "There is no silicon channel, gate metal or fixed charge, and the layer was put at the interface by hand. The potentials have no explicit long-range electrostatics. PET-MAD's energies favour large dipoles more than r²SCAN's do, so it probably exaggerates differences between layers. The slab's free faces can set its gap. The melt's height is fixed by an assumed volume for each oxide, which the added thickness mostly repeats.", "note": "This is one small glass. Its step scatters from glass to glass by 0.6 to 1.2 V, depending on the layer, so only the mean of many is a prediction. A state's shares are as the DFT code divides it among the atoms, and another division would give other shares.", "zero_of_the_shifts": "The blank only adds HfO₂ to HfO₂, which should shift nothing, yet its vacuum step lies 0.21 ± 0.05 V from that of the stack with no layer, for an unknown cause. So the zero of these shifts is unsure by about that much, and those from the blank were mostly more negative than the measured ones.", "threshold_shift_of_all_cells_V": {"mean": -0.257, "standard_error": 0.071, "cells": 127, "mean_from_the_stack_with_no_layer": -0.046}, "r2SCAN": {"vacuum_step_hafnia_less_silica_eV": -3.079, "slab_gap_eV": 3.267, "highest_filled_state_shares": {"Si": 0.04, "O": 0.96, "Hf": 0.0, "La": 0.0, "Zr": 0.0}, "lowest_empty_state_shares": {"Si": 0.0, "O": 0.44, "Hf": 0.56, "La": 0.0, "Zr": 0.0}, "threshold_shift_V": 1.52, "largest_force_left_eV_per_angstrom": 0.103, "dopants": {"La": {"effective_coordination_number": 4.22, "oxygen_bond_angstrom": 2.32, "share_of_its_oxygens_on_Si": 0.75, "share_of_its_oxygens_on_Hf": 0.38}, "Zr": {"effective_coordination_number": 4.85, "oxygen_bond_angstrom": 2.036, "share_of_its_oxygens_on_Si": 0.56, "share_of_its_oxygens_on_Hf": 0.56}}, "Si_O_Si_bridges": 40, "oxygens_on_one_Si": 17, "O_O_bonds": 0}, "structure_from_the_learned_potentials": {"cell_angstrom": [10.5, 10.5, 28.0], "elements": "Si O Si O Si O Si Si O O O Si O Si O O O Si O O O O Si O Si O O O O Si O O O O O O Si Si Si Si Si O O O O O Si O O O O O O O O O Si O O O Si Si O O O Si O Si O O Si Si O O Hf Hf O O Hf O Hf O O O O Hf Hf O Hf O Hf O O Hf O O O O O Hf O Hf O O O O Hf O O O O Hf O O Hf O O Hf Hf O O Hf O Hf Hf O Hf O O O Hf O O O Hf O O O O O O Hf Hf O O La Zr O O O O O O Zr La", "tags": "01010000111111011111110110011001001011101000011110000010000101001101001012122112212112211222111221112121111122121111221112221212122122122212122211111111111", "positions_angstrom": [[3.743, 9.258, 7.249], [6.214, 1.624, 12.412], [0.996, 9.025, 6.408], [3.538, 1.557, 10.778], [5.669, 6.847, 7.415], [3.729, 0.395, 7.463], [1.188, 6.043, 6.088], [9.689, 3.949, 5.857], [5.708, 7.419, 11.982], [7.792, 8.956, 12.971], [10.317, 4.306, 16.377], [8.627, 0.301, 8.954], [1.317, 7.602, 10.179], [1.467, 4.002, 10.667], [6.398, 7.084, 8.84], [2.962, 8.129, 15.721], [1.159, 2.473, 11.181], [4.414, 7.604, 12.943], [0.164, 4.425, 9.823], [8.924, 0.411, 10.506], [5.137, 3.746, 13.58], [9.594, 4.882, 13.963], [3.985, 4.706, 6.21], [10.22, 1.621, 16.477], [0.428, 4.414, 14.808], [5.349, 4.508, 5.284], [6.988, 3.467, 7.118], [7.486, 3.901, 12.524], [3.138, 7.467, 11.984], [10.188, 5.199, 8.523], [9.614, 4.097, 7.484], [1.847, 0.627, 12.825], [8.946, 6.193, 8.807], [3.477, 3.138, 6.448], [1.633, 5.282, 11.674], [4.702, 2.614, 8.53], [5.96, 3.189, 12.312], [7.27, 7.642, 12.199], [4.114, 2.888, 10.013], [4.295, 1.884, 7.145], [7.99, 4.913, 13.675], [2.595, 9.152, 6.1], [4.532, 5.652, 7.46], [8.241, 4.316, 5.152], [0.747, 9.041, 8.018], [2.854, 3.906, 9.829], [1.652, 6.933, 11.641], [8.347, 9.091, 8.666], [8.057, 7.53, 10.806], [8.18, 1.117, 6.113], [0.695, 7.567, 5.741], [9.844, 1.242, 8.123], [0.072, 10.287, 5.92], [0.232, 5.026, 5.271], [1.7, 10.284, 10.264], [2.716, 5.594, 5.685], [6.854, 4.629, 5.966], [5.634, 1.477, 6.333], [7.288, 1.22, 8.524], [10.128, 4.878, 19.095], [9.772, 1.103, 6.471], [1.735, 8.655, 16.703], [5.046, 8.304, 6.913], [3.22, 8.6, 8.642], [5.281, 3.591, 10.898], [7.981, 7.518, 9.186], [6.85, 6.189, 6.476], [1.746, 8.923, 9.328], [0.929, 5.877, 7.699], [10.278, 2.436, 5.673], [2.049, 1.058, 11.274], [7.044, 1.832, 7.028], [4.583, 9.064, 13.636], [3.056, 3.032, 20.836], [5.373, 2.857, 15.315], [1.808, 6.523, 22.422], [5.911, 4.778, 22.846], [9.83, 0.024, 14.168], [0.947, 0.999, 14.612], [0.661, 4.774, 22.848], [1.808, 3.026, 22.422], [5.666, 2.943, 17.446], [8.306, 3.025, 20.836], [10.26, 7.911, 19.191], [0.119, 8.709, 16.385], [9.719, 8.274, 21.318], [7.058, 3.026, 22.422], [4.82, 4.64, 19.266], [2.08, 0.504, 19.12], [0.663, 8.274, 22.842], [4.47, 8.278, 21.318], [5.585, 10.027, 21.032], [7.316, 4.58, 15.161], [3.677, 3.256, 18.104], [5.271, 9.874, 16.9], [0.663, 1.276, 22.845], [8.305, 6.529, 20.835], [2.03, 10.246, 15.747], [2.015, 4.43, 18.474], [1.18, 6.191, 19.056], [3.104, 4.779, 22.794], [6.792, 3.18, 19.058], [0.334, 6.522, 21.032], [4.842, 6.443, 17.024], [2.091, 9.408, 18.12], [7.167, 1.786, 15.345], [6.199, 9.782, 18.567], [8.054, 9.884, 17.243], [0.336, 3.026, 21.032], [3.054, 10.025, 20.834], [3.753, 4.002, 16.217], [9.72, 4.774, 21.319], [0.904, 2.975, 14.334], [7.233, 5.144, 18.414], [8.4, 4.928, 16.8], [4.061, 1.312, 19.206], [8.355, 1.279, 22.794], [1.806, 10.024, 22.419], [5.688, 6.562, 18.696], [7.196, 7.965, 18.553], [1.516, 5.572, 14.856], [9.72, 1.276, 21.318], [5.912, 1.276, 22.847], [7.056, 6.527, 22.421], [9.071, 8.246, 17.686], [3.105, 8.276, 22.792], [0.33, 3.018, 18.038], [3.104, 1.278, 22.787], [4.352, 6.458, 14.09], [8.352, 4.777, 22.79], [4.47, 4.777, 21.319], [4.789, 8.335, 19.269], [8.355, 8.277, 22.794], [8.304, 10.028, 20.837], [8.299, 1.297, 16.831], [5.584, 3.026, 21.034], [3.055, 6.526, 20.835], [5.913, 8.279, 22.845], [0.153, 1.34, 19.239], [0.332, 10.025, 21.032], [4.159, 1.397, 15.061], [4.472, 1.276, 21.316], [7.058, 10.026, 22.423], [5.584, 6.528, 21.031], [1.726, 7.0, 17.386], [8.226, 0.758, 12.554], [4.073, 9.945, 15.308], [7.04, 1.18, 18.784], [2.102, 1.999, 17.72], [8.552, 3.065, 17.892], [0.591, 7.507, 12.688], [7.789, 6.469, 13.261], [8.76, 6.802, 16.381], [3.335, 6.046, 15.693], [9.714, 8.08, 14.192]]}, "structure_after_r2SCAN": {"cell_angstrom": [10.5, 10.5, 28.0], "elements": "Si O Si O Si O Si Si O O O Si O Si O O O Si O O O O Si O Si O O O O Si O O O O O O Si Si Si Si Si O O O O O Si O O O O O O O O O Si O O O Si Si O O O Si O Si O O Si Si O O Hf Hf O O Hf O Hf O O O O Hf Hf O Hf O Hf O O Hf O O O O O Hf O Hf O O O O Hf O O O O Hf O O Hf O O Hf Hf O O Hf O Hf Hf O Hf O O O Hf O O O Hf O O O O O O Hf Hf O O La Zr O O O O O O Zr La", "tags": "01010000111111011111110110011001001011101000011110000010000101001101001012122112212112211222111221112121111122121111221112221212122122122212122211111111111", "positions_angstrom": [[3.743, 9.258, 7.249], [6.172, 1.625, 12.509], [0.996, 9.025, 6.408], [3.58, 1.56, 10.768], [5.669, 6.847, 7.415], [3.729, 0.395, 7.463], [1.188, 6.043, 6.088], [9.689, 3.949, 5.857], [5.787, 7.281, 11.933], [7.789, 8.868, 12.992], [10.472, 4.202, 16.31], [8.624, 0.296, 8.936], [1.326, 7.612, 10.188], [1.485, 4.0, 10.656], [6.398, 7.084, 8.84], [3.1, 8.042, 15.666], [1.199, 2.468, 11.179], [4.492, 7.529, 12.87], [0.179, 4.424, 9.821], [8.89, 0.393, 10.499], [5.201, 3.791, 13.551], [9.717, 4.74, 13.883], [3.985, 4.706, 6.21], [10.389, 1.53, 16.427], [0.562, 4.318, 14.734], [5.349, 4.508, 5.284], [6.988, 3.467, 7.118], [7.555, 3.834, 12.442], [3.202, 7.432, 11.937], [10.188, 5.199, 8.523], [9.614, 4.097, 7.484], [1.937, 0.574, 12.779], [8.946, 6.193, 8.807], [3.477, 3.138, 6.448], [1.658, 5.277, 11.666], [4.702, 2.614, 8.53], [5.992, 3.194, 12.278], [7.338, 7.56, 12.16], [4.13, 2.895, 10.001], [4.295, 1.884, 7.145], [8.116, 4.82, 13.586], [2.595, 9.152, 6.1], [4.532, 5.652, 7.46], [8.241, 4.316, 5.152], [0.747, 9.041, 8.018], [2.874, 3.912, 9.827], [1.701, 6.921, 11.623], [8.344, 9.095, 8.628], [8.113, 7.56, 10.771], [8.18, 1.117, 6.113], [0.695, 7.567, 5.741], [9.844, 1.242, 8.123], [0.072, 10.287, 5.92], [0.232, 5.026, 5.271], [1.709, 10.299, 10.227], [2.716, 5.594, 5.685], [6.854, 4.629, 5.966], [5.634, 1.477, 6.333], [7.288, 1.22, 8.524], [10.298, 4.744, 19.022], [9.772, 1.103, 6.471], [1.859, 8.577, 16.618], [5.046, 8.304, 6.913], [3.22, 8.6, 8.642], [5.322, 3.581, 10.869], [7.99, 7.526, 9.151], [6.85, 6.189, 6.476], [1.75, 8.922, 9.318], [0.929, 5.877, 7.699], [10.278, 2.436, 5.673], [2.091, 1.055, 11.234], [7.044, 1.832, 7.028], [4.69, 8.996, 13.539], [3.242, 2.887, 20.749], [5.511, 2.746, 15.188], [1.993, 6.379, 22.335], [6.096, 4.633, 22.759], [9.878, 0.004, 14.152], [1.051, 0.912, 14.551], [0.847, 4.63, 22.762], [1.994, 2.881, 22.335], [5.83, 2.825, 17.323], [8.491, 2.88, 20.749], [10.402, 7.79, 19.131], [0.237, 8.628, 16.335], [9.905, 8.129, 21.231], [7.243, 2.882, 22.336], [4.993, 4.484, 19.185], [2.258, 0.391, 19.041], [0.849, 8.13, 22.756], [4.656, 8.133, 21.231], [5.77, 9.883, 20.946], [7.44, 4.484, 15.067], [3.837, 3.151, 17.973], [5.423, 9.746, 16.796], [0.848, 1.132, 22.758], [8.49, 6.384, 20.749], [2.138, 10.147, 15.676], [2.199, 4.333, 18.384], [1.345, 6.069, 18.963], [3.29, 4.635, 22.707], [6.942, 3.036, 18.94], [0.519, 6.378, 20.946], [4.95, 6.313, 16.976], [2.251, 9.299, 18.046], [7.329, 1.683, 15.249], [6.339, 9.656, 18.453], [8.207, 9.761, 17.164], [0.521, 2.882, 20.945], [3.24, 9.881, 20.748], [3.904, 3.899, 16.125], [9.906, 4.629, 21.232], [1.068, 2.883, 14.292], [7.386, 5.016, 18.306], [8.545, 4.806, 16.691], [4.255, 1.175, 19.124], [8.54, 1.135, 22.707], [1.992, 9.88, 22.332], [5.844, 6.42, 18.611], [7.337, 7.832, 18.461], [1.64, 5.482, 14.784], [9.906, 1.132, 21.231], [6.098, 1.131, 22.761], [7.242, 6.382, 22.334], [9.208, 8.123, 17.628], [3.29, 8.132, 22.706], [0.482, 2.895, 17.957], [3.29, 1.133, 22.7], [4.445, 6.406, 14.036], [8.537, 4.633, 22.704], [4.656, 4.633, 21.232], [4.947, 8.202, 19.195], [8.541, 8.132, 22.707], [8.49, 9.883, 20.75], [8.462, 1.168, 16.72], [5.77, 2.882, 20.947], [3.241, 6.382, 20.749], [6.099, 8.134, 22.758], [0.325, 1.208, 19.166], [0.517, 9.88, 20.945], [4.266, 1.304, 15.036], [4.658, 1.132, 21.23], [7.244, 9.882, 22.336], [5.769, 6.384, 20.944], [1.827, 6.905, 17.294], [8.177, 0.676, 12.549], [4.189, 9.842, 15.22], [7.197, 1.05, 18.672], [2.266, 1.886, 17.657], [8.702, 2.938, 17.795], [0.686, 7.5, 12.718], [7.937, 6.379, 13.174], [8.907, 6.68, 16.319], [3.445, 5.948, 15.62], [9.749, 8.04, 14.161]]}, "run_times": ["melt and quench of 2 cells with the learned potential PET-MAD, 64 runs (155 atoms): 3,767 to 5,596 s each on 4 vCPUs (AMD EPYC, Intel Xeon).", "r²SCAN relaxation, 128 runs (155 atoms): 109 to 782 s each on 16 vCPUs (AMD EPYC, Intel Xeon).", "HSE06 single point, 3 runs (155 atoms): 532 to 714 s each on 16 vCPUs (AMD EPYC, Intel Xeon)."]}